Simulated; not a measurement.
{"formula": "NbNi12Zn3", "space_group": "P4/mmm", "property": "relaxed structure and formation energy", "method": {"name": "r²SCAN", "program": "dft", "known_error": "On magnetic metals in our tests, it missed measured formation enthalpies by 0.08 eV per atom and volumes by 2% on average. Its competing phases and elements may have used any of our builds. Put on one zero, their energies agreed within 0.13 meV per atom in nine of ten, but about one magnetic run in fifty ended in another state."}, "notes": ["A learned potential took the relaxation's first steps, and DFT finished it. No distortion of lower symmetry was looked for, except any that an order of spins or orbitals brings, so the crystal may be unstable against one.", "The hull is built from a list of measured and predicted phases of these elements, in the same method. Most of those were relaxed by a learned potential and then loosely by DFT, which in a few left the potential's cell as it was.", "In our tests the cohesive energies of 22 transition metals missed by 0.4 eV per atom on average, and a compound carries its elements' errors in proportion.", "The states at the Fermi level are averaged over about 0.1 eV.", "A label such as Ni1 counts that element's sites, in the structure's order.", "The formation energy is relative to bcc Nb, ferromagnetic fcc Ni and hcp Zn.", "Our list of phases has no other structure of this formula, so none was compared.", "r²SCAN can give a metal moments that are too large, or that the real one lacks, and can choose the wrong order."], "caution": "Some of these results are doubtful; see the notes after them.", "structure": {"cell": {"a": 3.576, "c": 14.098}, "sites": [["Nb", "1a", 0, 0, 0], ["Ni", "1c", 0.5, 0.5, 0], ["Ni", "1d", 0.5, 0.5, 0.5], ["Ni", "2h", 0.5, 0.5, 0.2532], ["Ni", "4i", 0, 0.5, 0.1292], ["Ni", "4i", 0, 0.5, 0.3766], ["Zn", "1b", 0, 0, 0.5], ["Zn", "2g", 0, 0, 0.2546]], "relaxed_in": "r²SCAN", "before_relaxation": {"source": "a calculated one from the Alexandria database", "space_group": "P4/mmm", "cell": {"a": 3.614, "c": 14.341}, "sites": [["Nb", "1a", 0, 0, 0], ["Ni", "1c", 0.5, 0.5, 0], ["Ni", "1d", 0.5, 0.5, 0.5], ["Ni", "2h", 0.5, 0.5, 0.2531], ["Ni", "4i", 0, 0.5, 0.1287], ["Ni", "4i", 0, 0.5, 0.3764], ["Zn", "1b", 0, 0, 0.5], ["Zn", "2g", 0, 0, 0.2541]]}}, "values": {"formation_energy_eV_per_atom": -0.165, "energy_above_hull_meV_per_atom": 14, "cohesive_energy_eV_per_atom": 4.33, "band_gap_eV": 0.0, "states_at_fermi_level_per_eV_per_atom": 0.56, "unenhanced_sommerfeld_coefficient_mJ_per_K2_per_mol_of_atoms": 1.32, "density_g_per_cm3": 9.15, "volume_Å3_per_atom": 11.27, "magnetic_order": "ferromagnetic", "kind_of_order_is_decided_in_this_method": false, "net_moment_μB_per_formula_unit": 3.75, "dimensions_of_bonding": 3, "is_polar": false, "nearest_neighbours_Å": {"Ni–Zn": 2.48, "Ni–Ni": 2.49, "Nb–Ni": 2.53}, "neighbours": {"Nb": "12 Ni (4 at 2.53 and 8 at 2.55 Å) [cuboctahedron]", "Ni1": "4 Nb at 2.53 Å and 8 Ni at 2.55 Å [cuboctahedron]", "Ni2 and Ni3": "8 Ni at 2.49 to 2.50 Å and 4 Zn at 2.53 Å [cuboctahedron]", "Ni4": "8 Ni (2 at 2.50, 4 at 2.53 and 2 at 2.55 Å), 2 Zn at 2.51 Å and 2 Nb at 2.55 Å [cuboctahedron]", "Ni5": "4 Zn (2 at 2.48 and 2 at 2.49 Å) and 8 Ni (4 at 2.49 and 4 at 2.53 Å) [cuboctahedron]", "Zn1 and Zn2": "12 Ni at 2.48 to 2.53 Å [cuboctahedron]"}, "shortest_distances_of_other_pairs_Å": {"Zn–Zn": 3.46, "Nb–Nb": 3.58, "Nb–Zn": 3.59}, "lowest_mixture_of_other_formulas": [{"formula": "NbNi6Zn", "space_group": "P4/mmm", "share_of_atoms": 0.5, "formation_energy_eV_per_atom": -0.231, "structure_is_from": "OQMD"}, {"formula": "NiZn", "space_group": "P4/mmm", "share_of_atoms": 0.25, "formation_energy_eV_per_atom": -0.254, "structure_is_from": "the Materials Project"}, {"formula": "Ni", "share_of_atoms": 0.25}], "energy_above_that_mixture_meV_per_atom": 14}, "notes_on_the_results": {"notes": ["The relaxed crystal is itself among the listed phases, one from Alexandria.", "The magnetic order is undecided, since the lowest states are too close to rank with confidence."]}, "run_times": {"relaxation_and_ground_state": ["The learned potential PET-OMat, first guess at the structure, which DFT may not use (16 atoms): 9 s on 4 vCPUs (Intel Xeon).", "r²SCAN single point, 16 runs (16 atoms): from 12 s (196 k-points, light settings) to 1.9 min (196 k-points, spin-polarised, light settings) on 4 vCPUs, summing to 10 min.", "r²SCAN single point, 20 runs (spin-polarised): from 15 s (16 atoms, 196 k-points, light settings) to 81 s (32 atoms, 676 k-points) on 16 vCPUs, summing to 11 min.", "r²SCAN relaxation (16 atoms, 256 k-points, spin-polarised, 5 steps): 21 s on 16 vCPUs (Intel Xeon).", "r²SCAN single point, 8 runs (32 atoms, 100 k-points, spin-polarised, light settings): 86 s to 9.5 min each on 16 vCPUs, summing to 44 min.", "r²SCAN single point with band energies (16 atoms, 1,352 k-points, bands at 141 k-points, spin-polarised): 45 s on 16 vCPUs (AMD EPYC).", "Together these used 16 vCPU-hours."]}}